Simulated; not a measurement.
{"material": "A free film of rutile (P4₂/mnm) GeO2 with (100) faces, 8 layers of cations thick, at its crystal's own lattice, bare", "series": ["A free film of a compound in the phase rutile (P4₂/mnm) with (100) faces, 8 layers of cations thick, at its crystal's own lattice, bare. What changes is the compound.", "A free film of rutile (P4₂/mnm) GeO2 with (100) faces, at its crystal's own lattice, bare. What changes is the thickness."], "method": "Plane-wave PAW DFT in VASP 6.6.1, with static nuclei and a 600 eV cutoff, on a neutral periodic film of Ge8O16 with 14 Å of vacuum and a dipole correction. It was cut from the crystal's r²SCAN+rVV10 structure (indexed on a cell of 4.404, 4.404 and 2.875 Å at 90.0°, 90.0° and 90.0°), with a face of 2.875 × 4.404 Å at 90.0°. Energies are on a 6×2 k-mesh that is shifted off Γ. Levels are on a 6×4 one with Γ, which can miss a band's edge, and so are HSE06's energies, as differences from r²SCAN+rVV10's. One-shot HSE06 is HSE06's energy and levels on r²SCAN+rVV10's orbitals, without self-consistency. There is no vibrational energy, substrate or electrode. The learned potential PET-MAD, with an electrostatic term of ours, relaxed 124 arrangements of a face on 1 cut between the layers of cations, with the inside held, and then 10 whole films. With its steps, r²SCAN+rVV10 relaxed 1 structure. No larger cell was searched, and no other phase unless the film fell into it. Every atom was free, with no symmetry. The other functionals' values are single points on that structure and on its crystal's. By our own marks, a film keeps its phase if at most a twentieth of its middle layers' bonds break, as few are new, and as vectors they lie within 0.35 Å of the crystal's on average. A bond that moves by over 1.2 Å counts as broken.", "known_errors": ["r²SCAN+rVV10's bare surface energies, as means over Wulff shapes, against 17 measured on oxides, nearly all by calorimetry on powders: 28% off on average (our mark is 25%), and 7 are too large in size; the changes between them are 79% off (mark 50%), and 37 of 49 go the right way. This missed our marks. The measurements disagree too: monoclinic ZrO2 has 3.45 J/m² by its heat of solution (Radha et al., 2009), and 1.93 by that of adsorbing water (Drazin and Castro, 2015).", "r²SCAN+rVV10's shifts of the outer atoms, against 18 from diffraction on TiO2, Al2O3, MgO and ZnO: 64% off on average (our mark is 40%), and 12 are too large in size; 16 of 18 have the right sign. This missed our marks.", "The crystals' ionisation energies in HSE06, one-shot or self-consistent, against 9 from photoemission on oxides and GaN: 7% off on average (our mark is 10%), and 3 are too large in size; the changes between them are 71% off (mark 50%), and 24 of 27 go the right way. This missed our marks.", "A search with twice the effort, from another seed, found a lower form, by over 0.02 J/m², in 0 of 40 bare films that keep their phase. The largest gain was 0.00 J/m², or 0% of their mean surface energy.", "The records give the forms so found, but a film with no such start may have missed as much.", "In PBEsol, Quantum ESPRESSO's energies for each area differ from VASP's by 1.1% on average, in 82 of our bare films.", "On average over the 15 of our bare GeO2 films that had both, one-shot HSE06 differs from self-consistent HSE06 by 0.5% in the energy for each area, +0.01 eV (+0.1%) in the ionisation energy and -0.02 eV (-0.6%) in the gap."], "thickness_at_the_crystal's_density_nm": 1.76, "r²SCAN+rVV10_phase": "Of the 30 bonds that its middle has as cut, it has broken 0, and it has made 0 new. As vectors they lie 0.01 Å from the crystal's. The coordination there is 6.0. So it keeps its phase.", "energies": {"about": "The film's energy over that of its crystal, for the area of its two faces, so it's their mean.", "surface_energy_J_per_m2": {"r²SCAN+rVV10": 1.477, "r²SCAN": 1.195, "PBEsol": 1.035, "LDA": 1.368, "one-shot HSE06": 1.042, "spread_as_percent_of_the_main_value": 30}, "the_compound's_usual_phase": "rutile (P4₂/mnm)", "the_film's_energy_over_that_phase's_crystal_meV_per_cation": {"r²SCAN+rVV10": 291.7, "r²SCAN": 236.1, "PBEsol": 204.5, "LDA": 270.2, "one-shot HSE06": 205.8}}, "r²SCAN+rVV10_stress": {"about": "The film's stress beyond its crystal's, as the mean of its two faces. It's positive where a face would shrink, and x is along the cell's first axis.", "surface_stress_N_per_m": {"xx": 5.73, "yy": -1.09, "xy": 0.0}}, "levels_eV": {"the_top's_vacuum_over_the_bottom's": {"r²SCAN+rVV10": 0.0, "r²SCAN": 0.0, "PBEsol": 0.0, "LDA": 0.0}, "about_the_edges": "Against the vacuum beside each face. The film's own edges are its last filled and first empty levels, wherever in the film they lie. The crystal's edges are those of the bulk, placed by the mean potential at the middle layers' cations, so they leave out surface states and confinement.", "the_film's_own_edges": {"r²SCAN+rVV10": {"top": {"ionisation_energy": 8.71, "electron_affinity": 6.03}, "bottom": {"ionisation_energy": 8.72, "electron_affinity": 6.03}, "gap": 2.68}, "one-shot HSE06": {"top": {"ionisation_energy": 9.61, "electron_affinity": 5.72}, "bottom": {"ionisation_energy": 9.61, "electron_affinity": 5.72}, "gap": 3.89}}, "the_crystal's_edges": {"r²SCAN+rVV10": {"top": {"ionisation_energy": 8.64, "electron_affinity": 6.18}, "bottom": {"ionisation_energy": 8.64, "electron_affinity": 6.18}, "gap": 2.46}, "one-shot HSE06": {"top": {"ionisation_energy": 9.54, "electron_affinity": 5.86}, "bottom": {"ionisation_energy": 9.54, "electron_affinity": 5.86}, "gap": 3.68}}}, "r²SCAN+rVV10_structure": {"about": "Coordinations are Hoppe's effective ones, with their weighted bond lengths. An anion's charge is Bader's, with its hydrogens'. A face's anions are those down to 1.2 Å under its outer layer of cations.", "space_group_within_0.05_A": "Pmn2_1", "its_cut_leaves_two_like_faces": true, "the_crystal": {"coordination": 6.0, "bond_A": 1.887, "bader_charge_e": 2.59, "anions": ["4 O on 3 cations at 1.89 Å, -1.30 e"]}, "layers_of_cations_from_the_top": {"coordination": [4.8, 6.0, 6.0, 6.0, 6.0, 6.0, 6.0, 4.8], "bond_A": [1.861, 1.885, 1.887, 1.886, 1.886, 1.887, 1.885, 1.861], "bader_charge_e": [2.45, 2.58, 2.59, 2.59, 2.59, 2.59, 2.59, 2.45]}, "spacings_between_them_A": [2.201, 2.206, 2.202, 2.2, 2.201, 2.206, 2.201], "their_changes_from_the_crystal's_percent": [0.0, 0.2, 0.0, -0.1, 0.0, 0.2, -0.1], "each_face's_anions_and_any_foreign_ones_inside": {"top": ["1 O on 2 cations at 1.81 Å, -1.17 e", "1 O on 3 cations at 1.93 Å, -1.27 e"], "bottom": ["1 O on 2 cations at 1.81 Å, -1.17 e", "1 O on 3 cations at 1.93 Å, -1.27 e"]}, "cell_A": [[2.875, 0.0, 0.0], [0.0, 4.404, 0.0], [0.0, 0.0, 31.4]], "fractional_positions": {"O": "0.9942 0.3659 0.7763; 0.9945 0.7331 0.7209; 0.4946 0.2154 0.7012; 0.4948 0.8094 0.6485; 0.9948 0.3092 0.6320; 0.9949 0.7019 0.5781; 0.4949 0.2016 0.5621; 0.4950 0.8107 0.5080; 0.9950 0.3107 0.4920; 0.9949 0.7016 0.4379; 0.4949 0.2020 0.4219; 0.4948 0.8093 0.3680; 0.9948 0.3095 0.3515; 0.9946 0.7155 0.2988; 0.4945 0.2332 0.2791; 0.4942 0.8659 0.2237", "Ge": "0.4943 0.4875 0.7455; 0.9948 0.0055 0.6754; 0.4950 0.5057 0.6051; 0.9951 0.0062 0.5350; 0.4950 0.5062 0.4650; 0.9950 0.0057 0.3949; 0.4948 0.5056 0.3246; 0.9943 0.9875 0.2545"}}, "run_times": ["a crystal's r²SCAN+rVV10 relaxation in VASP, with steps from PET-MAD (6 atoms): 347 s on 16 vCPUs (AMD EPYC).", "a search of the faces with the learned potential PET-MAD, 2 runs (24 atoms): 88 to 120 s each on 16 vCPUs (AMD EPYC, Intel Xeon).", "a film's r²SCAN+rVV10 relaxation in VASP, with steps from PET-MAD (24 atoms): 1,056 s on 16 vCPUs (Intel Xeon).", "a film's single points in VASP, in r²SCAN+rVV10, r²SCAN, PBEsol and the LDA, with Bader's charges by critic2 (24 atoms): 453 s on 16 vCPUs (AMD EPYC).", "a film's one-shot HSE06 single point in VASP, after one in r²SCAN+rVV10 (24 atoms): 945 s on 16 vCPUs (AMD EPYC).", "a crystal's single points in VASP, in r²SCAN+rVV10, r²SCAN, PBEsol and the LDA, with Bader's charges by critic2 (6 atoms): 140 s on 8 vCPUs (Intel Xeon).", "a crystal's one-shot HSE06 single point in VASP, after one in r²SCAN+rVV10 (6 atoms): 509 s on 8 vCPUs (AMD EPYC).", "a crystal's single points in VASP, in r²SCAN+rVV10, r²SCAN, PBEsol and the LDA, with Bader's charges by critic2 (6 atoms): 267 s on 16 vCPUs (AMD EPYC).", "a crystal's one-shot HSE06 single point in VASP, after one in r²SCAN+rVV10 (6 atoms): 287 s on 16 vCPUs (Intel Xeon)."]}